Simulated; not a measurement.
{"formula": "RuIr2Sn7", "space_group": "Fmm2", "property": "Mössbauer parameters", "of": {"nucleus": "99Ru"}, "method": {"name": "r²SCAN", "program": "dft", "known_error": "In our tests its isomer shifts missed 11 measured ones by 0.06 mm/s on average, of a range of 1.9."}, "notes": ["The parameters are for atoms at rest. Velocities are for the γ ray of 89.4 keV. The coupling is eQVzz, for the excited level's tabulated quadrupole moment Q of +231 mb (Stone, IAEA, INDC(NDS)-0833, 2021).", "The isomer shift is against Ru metal, from the density at the nucleus by a straight line that is fitted to the measured shifts of 11 sites. Four of those are complex ions, which we calculated in salts of our own choice. We haven't compared this nucleus's calculated couplings with measured ones.", "Spin–orbit coupling is left out, which can move the gradients at and beside Ir and Sn. In our tests it moved some heavy elements' by next to nothing, and Bi's in Bi₂Se₃ by over half."], "values": {"sites": {"Ru": {"isomer_shift_mm_per_s": -0.6, "quadrupole_coupling_mm_per_s": -0.28, "Vzz_1e21_V_per_m2": -3.67, "asymmetry": 0.06, "Vzz_axis": "towards a neighbouring Ir"}}}, "structure": {"cell": {"a": 9.432, "b": 13.29, "c": 13.302}, "sites": [["Ru", "8c", 0, 0.173, 0], ["Ir", "8c", 0, 0.1702, 0.3431], ["Ir", "8d", 0.1565, 0, 0.673], ["Sn", "8b", 0.25, 0.25, 0.4254], ["Sn", "8c", 0, 0.1246, 0.8001], ["Sn", "8c", 0, 0.1265, 0.5489], ["Sn", "8d", 0.1609, 0, 0.0088], ["Sn", "8d", 0.1642, 0, 0.3366], ["Sn", "16e", 0.1622, 0.1639, 0.171]], "relaxed_in": "r²SCAN", "starting_structure": "a guess, made by putting other elements into another crystal's structure, and relaxing or resizing it with learned potentials"}, "ground_state": {"method": "r²SCAN", "program": "dft", "energy_above_hull_meV_per_atom": 0, "magnetic_order": "none"}, "notes_on_the_results": {"notes": ["By Löwdin's projections, Ru's d orbitals hold 7.64 electrons, and dxy + dx²−y² − (dxz + dyz)/2 − dz² is −0.04, with z along the axis of Vzz. These counts move charge from anions to cations, so they compare only between sites with like neighbours, and to about 0.03 electron. A positive imbalance makes Vzz more positive, but uneven p orbitals, which aren't counted, often outweigh it."]}, "run_times": {"this_property": ["r²SCAN single point with electric field gradients, 2 runs (20 atoms): 68 s (6×6×6 k-mesh) and 72 s (8×8×8 k-mesh) on 16 vCPUs (Intel Xeon).", "r²SCAN single point (20 atoms, 6×6×6 k-mesh): 1.8 min on 16 vCPUs (Intel Xeon).", "Together these used 65 vCPU-minutes."]}}